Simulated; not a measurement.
{"formula": "K4HgSb2", "space_group": "R-3m", "property": "relaxed structure and formation energy", "method": {"name": "r²SCAN+rVV10", "program": "our DFT code"}, "notes": ["A learned potential took the relaxation's first steps, and DFT finished it. No distortion of lower symmetry was looked for, except any that an order of spins or orbitals brings, so the crystal may be unstable against one.", "The values with spin–orbit coupling rest on a further run, with no atom moved. All the others leave it out. In our tests on six compounds, our DFT code and VASP differed by 0.01 eV per atom on average in the coupling's effect on the formation energy.", "The hull is built from a list of measured and predicted phases of these elements, in the same method. Most of those were relaxed by a learned potential and then loosely by DFT, which in a few left the potential's cell as it was.", "A label such as K1 counts that element's sites, in the structure's order.", "The formation energy is relative to bcc K, solid Hg and rhombohedral Sb.", "Our list of phases has no other structure of this formula, so none was compared.", "The gap in r²SCAN+rVV10 is typically 20 to 30% too narrow, by our tests.", "With spin–orbit coupling a gap in r²SCAN+rVV10 is usually too narrow, so it needn't be nearer the real one than the gap without."], "values": {"formation_energy_eV_per_atom": -0.544, "energy_above_hull_meV_per_atom": 0, "cohesive_energy_eV_per_atom": 1.98, "band_gap_eV": 1.22, "gap_is_direct": false, "least_direct_gap_eV": 1.25, "density_g_per_cm3": 3.28, "volume_Å3_per_atom": 43.38, "magnetic_order": "none", "formation_energy_with_spin_orbit_eV_per_atom": -0.556, "band_gap_with_spin_orbit_eV": 1.09, "least_direct_gap_with_spin_orbit_eV": 1.09, "dimensions_of_bonding": 3, "is_polar": false, "nearest_neighbours_Å": {"Hg–Sb": 2.65, "K–Sb": 3.5}, "neighbours": {"K1": "4 Sb (1 at 3.50 and 3 at 3.60 Å) and 6 K (3 at 4.09 and 3 at 4.21 Å)", "K2": "3 Sb at 3.62 Å, 3 Hg at 3.76 Å and 6 K (3 at 4.09 and 3 at 4.59 Å)", "Hg": "2 Sb at 2.65 Å (180° apart) and 6 K at 3.76 Å", "Sb": "1 Hg at 2.65 Å and 7 K (1 at 3.50, 3 at 3.60 and 3 at 3.62 Å)"}, "lowest_mixture_of_other_formulas": [{"formula": "K3Sb", "space_group": "P6_3/mmc", "share_of_atoms": 0.571, "formation_energy_eV_per_atom": -0.551, "structure_is_from": "the Materials Project"}, {"formula": "KHgSb", "space_group": "P6_3/mmc", "share_of_atoms": 0.429, "formation_energy_eV_per_atom": -0.447, "structure_is_from": "the Materials Project"}], "energy_above_that_mixture_meV_per_atom": -37}, "structure": {"cell": {"a": 5.957, "c": 29.637}, "sites": [["K", "6c", 0, 0, 0.2075], ["K", "6c", 0, 0, 0.3845], ["Hg", "3a", 0, 0, 0], ["Sb", "6c", 0, 0, 0.0895]], "relaxed_in": "r²SCAN+rVV10", "before_relaxation": {"source": "a calculated one from the Open Quantum Materials Database", "space_group": "R-3m", "cell": {"a": 6.058, "c": 30.052}, "sites": [["K", "6c", 0, 0, 0.2081], ["K", "6c", 0, 0, 0.388], ["Hg", "3a", 0, 0, 0], ["Sb", "6c", 0, 0, 0.0899]]}}, "notes_on_the_results": {"notes": ["The relaxed crystal is itself among the listed phases, one built by analogy with a form of K₄HgAs₂.", "No moments survive from a start with parallel spins.", "The band gap is indirect, from the zone-boundary point k = (0, 0.5, 1) to Γ. The least direct gap lies at Γ. Here k is in the reciprocal axes of the conventional cell."], "on_the_method": {"known_error": "On compounds with a large volume per atom in our tests, it missed measured formation enthalpies by 0.06 eV per atom and volumes by 1.7% on average. Its competing phases and elements may have used any of our builds. Put on one zero, their energies agreed within 0.13 meV per atom in nine of ten, but about one magnetic run in fifty ended in another state."}}, "run_times": {"relaxation_and_ground_state": ["The learned potential PET-MAD, first guess at the structure, which DFT may not use (7 atoms): 11 s on 4 vCPUs (Intel Xeon).", "Our DFT code, r²SCAN+rVV10 single point, 2 runs (7 atoms): 6 s (25 k-points) and 12 s (32 k-points, spin-polarised) on 4 vCPUs (AMD EPYC).", "Our DFT code, r²SCAN+rVV10 relaxation (7 atoms, 32 k-points, 6 steps): 12 s on 4 vCPUs (AMD EPYC).", "Our DFT code, r²SCAN+rVV10 relaxation (7 atoms, 196 k-points, 4 steps): 9 s on 16 vCPUs (AMD EPYC).", "Our DFT code, r²SCAN+rVV10 single point with band energies, 2 runs (7 atoms, 32 k-points): 11 s (bands at 19 k-points) and 13 s (bands at 40 k-points) on 4 vCPUs.", "Our DFT code, r²SCAN+rVV10+SOC single point with band energies, 2 runs (7 atoms, 25 k-points): 7 s (with a search for the band edges over many further k-points) and 8 s (bands at 8 k-points) on 16 vCPUs.", "Together these used 11 vCPU-minutes."]}}